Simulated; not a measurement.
{"formula": "LuRh3B", "space_group": "Pm-3m", "property": "surface energy and work function", "of": {"face": "(1 1 1)", "termination": "half a plane of B, with LuRh3 at 1.20 Å beneath it as cut"}, "method": {"name": "r²SCAN on a slab", "program": "dft", "known_error": "In our r²SCAN tests on four faces of Fe and Ni, work functions were 0.25 to 1.0 eV too low, and Fe's mean surface energy matched measurement; other magnets' are untested."}, "notes": ["The slab was started in the crystal's magnetic order, and no other was tried at the face.", "The surface stress is rough: in our test on one face of a metal, it went from 0.8 to 1.9 N/m with the mesh and the thickness.", "The cut leaves half of one plane on each side, and a face that ends in a whole plane can have very different values.", "The cut breaks 20.2 Lu–Rh (2.93 Å), 20.2 Rh–Rh (2.93 Å) and 10.1 Rh–B (2.07 Å) bonds per nm², for the two new faces together.", "The slab is bare and stoichiometric. A learned potential (PET-OMat) chose its cut and starting positions, from which r²SCAN relaxed it. A reconstruction may have been missed, and no other thickness was tried."], "caution": "The crystal's structure or ground state is in some doubt; see the notes after the results.", "structure": {"cell": {"a": 4.142}, "sites": [["Lu", "1a", 0, 0, 0], ["Rh", "3c", 0, 0.5, 0.5], ["B", "1b", 0.5, 0.5, 0.5]], "relaxed_in": "r²SCAN", "starting_structure": "a measured one from the Crystallography Open Database", "slab": {"atoms": 50, "thickness_A": 12.0, "surface_cell": {"a": 5.86, "b": 10.15, "gamma": 90.0}}}, "values": {"surface_energy_J_per_m2": 2.31, "work_function_eV": 4.68, "tensile_surface_stress_averaged_over_directions_N_per_m": 1.9, "outer_atoms_move_out_from_slab_middle_A": {"B": -0.11}}, "ground_state": {"method": "r²SCAN", "program": "dft", "energy_above_hull_meV_per_atom": 0, "magnetic_order": "ferromagnetic", "kind_of_order_is_decided_in_this_method": false}, "notes_on_the_results": {"notes": ["Another cut of this face gives 2.3 J/m², as the mean of its two sides.", "The remaining notes are on the crystal's structure and ground state.", "The magnetic order is undecided, since the lowest states are too close to rank with confidence. DFT often gives a metal weak moments that the real one lacks, so this one's may not be real."]}, "run_times": {"this_property": ["The learned potential PET-OMat, first guess at the structure, which DFT may not use (5 atoms): 10 s on 4 vCPUs (AMD EPYC).", "The learned potential PET-OMat, screening and relaxations of candidate slabs, 3 runs (at most 96 atoms): from 29 s (1 face) to 70 s (7 faces) on 16 vCPUs (AMD EPYC), summing to 2.5 min.", "r²SCAN relaxation in a fixed cell (15 atoms, 81 k-points, spin-polarised, cell with vacuum, 5 steps): 2.6 min on 4 vCPUs (Intel Xeon Platinum 8259CL).", "r²SCAN relaxation in a fixed cell, 2 runs (spin-polarised, cell with vacuum, 5 steps): 7 s (40 atoms, 35 k-points) and 9 s (50 atoms, 28 k-points) on one H100 GPU.", "r²SCAN relaxation in a fixed cell (40 atoms, 35 k-points, spin-polarised, cell with vacuum, 5 steps): 3.2 min on 16 vCPUs (Intel Xeon 6975P-C).", "r²SCAN single point, 7 runs: from 31 s (5 atoms, 3,136 k-points, spin-polarised) to 4.6 min (10 atoms, 1,610 k-points, spin-polarised) on 4 vCPUs, summing to 13 min.", "r²SCAN single point, 2 runs (spin-polarised): 3.4 min (10 atoms, 1,680 k-points) and 4.4 min (50 atoms, 60 k-points, cell with vacuum) on 16 vCPUs (AMD EPYC).", "r²SCAN single point (10 atoms, 1,680 k-points, spin-polarised): 8 s on one H100 GPU.", "r²SCAN relaxation in a fixed cell, 2 runs (spin-polarised, cell with vacuum, 5 steps): 50 s (25 atoms, 49 k-points) and 54 s (20 atoms, 63 k-points) on 16 vCPUs (AMD EPYC).", "r²SCAN single point, 2 runs (spin-polarised, cell with vacuum): 47 s (25 atoms, 100 k-points) and 90 s (20 atoms, 140 k-points) on 16 vCPUs (AMD EPYC).", "r²SCAN single point, 4 runs (5 atoms, spin-polarised): from 2.0 min (2,800 k-points) to 2.8 min (3,220 k-points) on 4 vCPUs (AMD EPYC), summing to 9.6 min.", "Together these used 6.3 vCPU-hours and 24 s of an H100.", "These runs were for 5 cuts of its faces together."]}}